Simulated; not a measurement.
{"formula": "Th2(BO4)(PO4)", "space_group": "P2_1/c", "property": "orbital make-up of the electronic states", "method": {"name": "r²SCAN, with Löwdin's projections of the states", "program": "our DFT code", "known_error": "In our tests on 61 crystals, our DFT code and VASP agreed within 0.05 eV on a centre and 1 point on a share nine times in ten, but another choice of orbitals often changes a share by 10 to 60% of itself, and typically moves a centre by 0.1 eV, or by 0.3 for an early metal's d and 0.7 for a metal's p."}, "notes": ["Our DFT code projects the states on free atoms' orbitals, made orthogonal by Löwdin's method, and our own script averages over energy, so counts and shares are approximate.", "A shell's centre is the mean energy of the middle 80% of its filled states, over all its element's atoms, and its marks are the means around their 10% and 90% points. Its count includes its share of the bonds, so a formally empty shell has one too.", "What a shell has below the lowest energy that is counted, as in the 2s bands of N, O and F, is left out, so its count can be short.", "Energies are from the valence-band top, and states are counted down to −12 eV. A shell may have gaps between its marks, so its centre is a mean and needn't be a level. Weight in a distant band can pull a mark far out, and the centre too.", "The shares of the highest filled and the lowest empty state are means over any states that are degenerate with them. Those within 0.3 eV can differ, since a flatter band nearby can outweigh that state.", "In reality the 5f states of Th are much changed by spin–orbit coupling and by correlation, which are left out, so their figures are only a rough guide.", "The rest of the states lies in shells that aren't named, such as most elements' outer s, or in no orbital, as between the atoms. Most metals' empty p shells aren't projected on, so their neighbours' counts and shares take in part of that weight.", "The d shell of Th is wide enough to take in part of the neighbours' states, so its weight in the filled states can be too high.", "The f shell of Th is empty in the free atom, so its count is mixed in from other states, and its weight in the filled states depends much on the projection.", "r²SCAN puts the empty f levels of Th too low, so their share of the lowest empty states can be too high.", "These states are calculated without spin–orbit coupling, which would split Th 5f and Th 6d.", "The remaining notes are on the crystal's structure and ground state.", "The gap in r²SCAN is typically 20 to 30% too narrow, by our tests."], "values": {"filled_shells": {"Th 6d": {"electrons_per_atom": 1.3, "centre_eV": -3.42, "lower_mark_eV": -6.0, "upper_mark_eV": -1.1}, "Th 5f": {"electrons_per_atom": 0.6, "centre_eV": -2.13, "lower_mark_eV": -5.2, "upper_mark_eV": -0.5}, "B 2p": {"electrons_per_atom": 0.9, "centre_eV": -4.52, "lower_mark_eV": -5.4, "upper_mark_eV": -3.2}, "P 3p": {"electrons_per_atom": 1.0, "centre_eV": -5.33, "lower_mark_eV": -6.0, "upper_mark_eV": -3.4}, "O 2p": {"electrons_per_atom": 4.8, "centre_eV": -2.62, "lower_mark_eV": -5.7, "upper_mark_eV": -0.6}}, "shares_within_0.3_eV_of_the_valence_band_top_percent": {"O 2p": 93, "Th 5f": 3, "Th 6d": 2, "the rest": 2}, "shares_within_0.3_eV_of_the_conduction_band_bottom_percent": {"Th 5f": 92, "Th 6d": 5, "O 2p": 2, "the rest": 1}, "shares_of_the_highest_filled_state_percent": {"O 2p": 93, "Th 5f": 3, "Th 6d": 2, "the rest": 2}, "shares_of_the_lowest_empty_state_percent": {"Th 5f": 93, "Th 6d": 5, "O 2p": 1, "the rest": 1}}, "structure": {"cell": {"a": 8.522, "b": 7.947, "c": 8.269, "beta": 103.49}, "sites": [["Th", "4e", 0.186, 0.1943, 0.0453], ["Th", "4e", 0.2393, 0.6835, 0.9231], ["B", "4e", 0.0317, 0.5586, 0.2165], ["P", "4e", 0.4559, 0.0452, 0.7829], ["O", "4e", 0.0553, 0.1065, 0.6511], ["O", "4e", 0.089, 0.5627, 0.4005], ["O", "4e", 0.1101, 0.6999, 0.1511], ["O", "4e", 0.144, 0.0877, 0.3222], ["O", "4e", 0.3591, 0.5754, 0.6754], ["O", "4e", 0.366, 0.19, 0.844], ["O", "4e", 0.3878, 0.0457, 0.5924], ["O", "4e", 0.4304, 0.6253, 0.3563]], "relaxed_in": "r²SCAN", "starting_structure": "a measured one from the Crystallography Open Database"}, "ground_state": {"method": "r²SCAN", "program": "our DFT code", "energy_above_hull_meV_per_atom": 0, "magnetic_order": "none"}, "run_times": {"this_property": ["Our DFT code, r²SCAN single point with density of states (48 atoms, 36 k-points, 7×7×7 k-mesh for the density of states): 2.3 min on 16 vCPUs (AMD EPYC)."]}}